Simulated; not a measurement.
{"formula": "LaMg11Zn", "space_group": "C2/m", "property": "Bader charges", "method": {"name": "r²SCAN, with Bader's analysis of the density", "program": "our DFT code", "known_error": "In our tests on over 100 crystals, our DFT code's and VASP's mean charges of an element differed by 0.01 e in the median, and by about 0.3 e at most, in perchlorates, where our DFT code's match a calculation with all the electrons."}, "notes": ["A Bader charge is not an oxidation state: in a salt it's usually smaller, and in an alloy it also counts how the atoms share the space.", "Our own script averages the atoms' charges, and gives any maximum of the density on a bond between two like atoms of a non-metal or metalloid to those atoms.", "Electrons between the atoms, as in an electride, count as an atom's unless the density has a maximum there."], "caution": "Some of these results are doubtful; see the notes after them.", "structure": {"cell": {"a": 5.775, "b": 14.478, "c": 7.718, "beta": 111.1}, "sites": [["La", "2a", 0, 0, 0], ["Mg", "2c", 0, 0, 0.5], ["Mg", "4e", 0.25, 0.25, 0], ["Mg", "8j", 0.1014, 0.3951, 0.2197], ["Mg", "8j", 0.18, 0.1735, 0.357], ["Zn", "2d", 0, 0.5, 0.5]], "relaxed_in": "r²SCAN", "starting_structure": "a calculated one from the Alexandria database"}, "values": {"mean_charges_e": {"La": 1.09, "Mg": null, "Zn": -4.63}, "mean_basin_volumes_Å3": {"La": 29.7, "Mg": 15.5, "Zn": 60.9}, "electrons_outside_the_atoms_per_formula_unit": null}, "ground_state": {"method": "r²SCAN", "program": "our DFT code", "energy_above_hull_meV_per_atom": 2, "magnetic_order": "none"}, "notes_on_the_results": {"notes": ["The density has maxima away from the nuclei, whose 4.11 electrons per formula unit belong to no atom.", "Some are so faint that a small change of the density could remove them. Mg has +0.69 e with them and about +0.32 without, so its charge is not settled.", "The basins leave out 13% of the cell, where the density is under 0.001 electrons per bohr³ or belongs to no atom."]}, "run_times": {"this_property": ["Our DFT code, r²SCAN single point with Bader charges (13 atoms, 375 k-points): 32 s on 16 vCPUs (AMD EPYC)."]}}